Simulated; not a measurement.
{"formula": "ScTi5", "space_group": "C2/c", "property": "magnetic ordering temperature, exchange couplings and magnons", "method": {"name": "r²SCAN linear response, with a classical Monte Carlo", "program": "The DFT code and UppASD 6.0.2"}, "notes": ["The spins are turned slightly, with all the electrons free to relax, and the energy is mapped on E = −Σ J e·e over pairs of unit vectors, so a positive J favours parallel spins.", "The Curie–Weiss temperature is much rougher than an ordering temperature, and can have the wrong sign where couplings compete.", "A coupling's neighbours are the number of such pairs that an atom of its first site has, on average.", "An element's sites are numbered as they come in the structure."], "caution": "Some of these results are doubtful; see the notes after them.", "values": {"neel_temperature_K": 125, "mean_field_temperature_K": 165, "curie_weiss_temperature_K": 78, "model_keeps_the_order": true, "magnon_bandwidth_meV": 251, "fastest_magnon_speed_km_per_s": 37, "slowest_magnon_speed_km_per_s": 21, "mean_spins_by_hirshfeld_partitioning_μB": {"Ti1": 0.51, "Ti3": 0.52}, "chief_couplings": [{"pair": "Ti1–Ti3", "distance_Å": 2.63, "neighbours": 2, "spins": "opposed", "J_meV": -4.1}, {"pair": "Ti1–Ti3", "distance_Å": 2.84, "neighbours": 2, "spins": "parallel", "J_meV": 10.3}, {"pair": "Ti1–Ti3", "distance_Å": 3.99, "neighbours": 2, "spins": "opposed", "J_meV": -2.0}, {"pair": "Ti1–Ti3", "distance_Å": 4.62, "neighbours": 2, "spins": "parallel", "J_meV": 2.6}, {"pair": "Ti1–Ti3", "distance_Å": 4.74, "neighbours": 2, "spins": "parallel", "J_meV": 3.8}, {"pair": "Ti3–Ti3", "distance_Å": 2.65, "neighbours": 1, "spins": "opposed", "J_meV": -2.9}, {"pair": "Ti3–Ti3", "distance_Å": 3.83, "neighbours": 1, "spins": "opposed", "J_meV": -1.5}, {"pair": "Ti3–Ti3", "distance_Å": 3.95, "neighbours": 2, "spins": "opposed", "J_meV": -2.2}, {"pair": "Ti3–Ti3", "distance_Å": 4.78, "neighbours": 1, "spins": "parallel", "J_meV": 3.3}, {"pair": "Ti1–Ti1", "distance_Å": 3.9, "neighbours": 2, "spins": "opposed", "J_meV": -1.1}]}, "structure": {"cell": {"a": 7.43, "b": 8.054, "c": 7.399, "beta": 102.04}, "sites": [["Sc", "4e", 0, 0.0836, 0.25], ["Ti", "4e", 0, 0.4229, 0.25], ["Ti", "8f", 0.1244, 0.2533, 0.6275], ["Ti", "8f", 0.24, 0.4141, 0.9978]], "relaxed_in": "r²SCAN", "starting_structure": "a calculated one from the Open Quantum Materials Database"}, "ground_state": {"method": "r²SCAN", "program": "dft", "energy_above_hull_meV_per_atom": 67, "magnetic_order": "antiferromagnetic", "kind_of_order_is_decided_in_this_method": false}, "notes_on_the_results": {"notes": ["In this calculation it is a metal. The moment on Sc (0.13 μB) counts as induced, and not as a spin. Induced moments are by Hirshfeld's partitioning. The spins of Ti1 and Ti3 are given the atoms' own moments, by Hirshfeld's partitioning, since the DFT code's figure for the moment that turns with each is much smaller, or of the other sign. The magnons depend on that choice, and are rough.", "All of one atom's couplings add up to: Ti1 +46.1, Ti3 +40.7 meV. In such a sum each counts as positive where it favours this order. The model fades them out between 12 and 24 Å, and each sum is of the faded ones, though the chief couplings are given whole. In the model, parallel spins lie 11 meV per spin above this order, with the structure held.", "In the model this order is stable against every small turn, so no spiral, canting or other order lies lower.", "Moments this small change their size as they turn, which the model leaves out, so the temperatures may be wrong by a factor of two or more.", "The magnons are from linear spin-wave theory without anisotropy. The higher magnons would be broadened by the electrons' spin flips. The model holds these small moments at a fixed size, so its magnons may be far off.", "The response is on a k-mesh of 486 points, with a smearing of 0.1 eV.", "A metal's distant couplings converge slowly. In our test on 142 metals of up to 16 atoms, by the force theorem, a k-mesh 1.5 times as fine, with the couplings faded out by 36 Å, changed the mean-field temperature by a median 1%. It changed those stiffnesses and magnon speeds that we would give as values by a median 3%, and one in ten by over 14%, and it reversed the order's stability against small turns in 9 of the metals.", "The remaining notes are on the crystal's structure and ground state.", "Another structure of this formula, one built by analogy with a form of ScHf₅, in space group P-62m, lies 19 meV per atom below the crystal.", "The magnetic order is undecided, since the lowest states are too close to rank with confidence. DFT often gives a metal weak moments that the real one lacks, so this one's may not be real."]}, "run_times": {"this_property": ["r²SCAN single point (12 atoms, 75 k-points, spin-polarised, light settings): 46 s on 4 vCPUs (Intel Xeon).", "r²SCAN single point with exchange couplings (12 atoms, 486 k-points, spin-polarised): 22 min on 60 vCPUs (Intel Xeon).", "UppASD, classical Heisenberg Monte Carlo temperature scan with the model's ground state and spin waves (6 spins and 4,796 couplings per cell, supercells of some thousands of spins): 5.6 min on 4 vCPUs (AMD EPYC).", "Together these used 23 vCPU-hours."]}}